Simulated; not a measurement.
{"formula": "Zn2MoO4(TeO3)", "space_group": "P2_1", "property": "relaxed structure and ground state", "method": {"name": "PBEsol", "program": "VASP 6.6.1", "in_general": "The crystal is relaxed with density functional theory in VASP, a plane-wave PAW code, using PBEsol, a GGA functional, with spin. DFT starts from a learned potential's guess (PET-MAD or PET-OMat) where that lies near the starting structure, and from the starting structure too where the guess goes far. A few collinear magnetic orders are tried wherever a moment survives, and the relaxation keeps the starting symmetry unless such an order lowers it. All this is at 0 K, for perfectly ordered crystals, without zero-point energy, spin–orbit coupling, a Hubbard U or long-range dispersion forces. VASP gives the energies, forces and stresses, and our own optimiser moves the atoms and the cell, with the stress corrected for the finite cutoff."}, "values": {"volume_Å3_per_atom": 14.13, "density_g_per_cm3": 4.98, "formation_energy_eV_per_atom": -1.583, "band_gap_eV": 3.31, "least_direct_gap_eV": 3.32, "magnetic_order": "none"}, "structure": {"cell": {"a": 5.152, "b": 8.491, "c": 7.224, "beta": 100.29}, "sites": [["Zn", "2a", 0.0226, 0, 0.2575], ["Zn", "2a", 0.4447, 0.1751, 0.9839], ["Mo", "2a", 0.4169, 0.6712, 0.4846], ["Te", "2a", 0.0068, 0.8856, 0.8511], ["O", "2a", 0.1885, 0.3455, 0.9532], ["O", "2a", 0.2083, 0.6965, 0.8655], ["O", "2a", 0.211, 0.5228, 0.5486], ["O", "2a", 0.2448, 0.8505, 0.4477], ["O", "2a", 0.2486, 0.99, 0.0444], ["O", "2a", 0.2883, 0.1935, 0.3411], ["O", "2a", 0.5057, 0.1106, 0.7335]], "relaxed_in": "PBEsol", "starting_structure": "a measured one from the Crystallography Open Database", "before_relaxation": {"space_group": "P2_1", "cell": {"a": 5.178, "b": 8.409, "c": 7.241, "beta": 99.35}, "sites": [["Zn", "2a", 0.022, 0, 0.2605], ["Zn", "2a", 0.4488, 0.1796, 0.9894], ["Mo", "2a", 0.4222, 0.6718, 0.4842], ["Te", "2a", 0.0161, 0.8909, 0.855], ["O", "2a", 0.1885, 0.3497, 0.9567], ["O", "2a", 0.2038, 0.6986, 0.8655], ["O", "2a", 0.2233, 0.5185, 0.551], ["O", "2a", 0.2439, 0.848, 0.4499], ["O", "2a", 0.2551, 0.9883, 0.0461], ["O", "2a", 0.2916, 0.1963, 0.3427], ["O", "2a", 0.4939, 0.1125, 0.7319]]}}, "measured": ["Measured at 293 K: a = 5.178 Å, b = 8.409 Å, c = 7.241 Å and β = 99.35° (Nguyen et al., Inorganic Chemistry, 2011; COD 4325287). The relaxed volume is 0.1% smaller. In the measured cell, the relaxed fractional coordinates put every atom within 0.08 Å of its measured place."], "notes_on_the_results": {"notes": ["Relaxed Zn₂MoO₄(TeO₃): space group P2_1, 22 atoms in the primitive cell, 14.13 Å³ per atom, 4.98 g/cm³", "Neighbours: Zn1 has 6 O at 2.01 to 2.16 Å [ZnO₆ octahedron, angles 74 to 105°]. Zn2 has 4 O at 1.93 to 1.97 Å [ZnO₄ tetrahedron, angles 99 to 122°]. Mo has 4 O (2 at 1.76, 1 at 1.77 and 1 at 1.80 Å) [MoO₄ tetrahedron]. Te has 4 O (1 at 1.90, 2 at 1.91 and 1 at 2.48 Å) [TeO₃ trigonal pyramid]. O1, O2 and O5 have 1 Te at 1.90 to 1.91 Å and 2 Zn at 1.93 to 2.15 Å. O3, O4 and O7 have 1 Mo at 1.76 to 1.77 Å and 1 Zn at 1.97 to 2.06 Å (Mo–O–Zn 136 to 147°). O6 has 1 Mo at 1.80 Å, 1 Zn at 2.16 Å (Mo–O–Zn 122°) and 1 Te at 2.48 Å. The shortest Zn–Mo distance is 3.46 Å and Zn–Zn 3.52 Å.", "Formation energy: −1.583 eV per atom, from hcp Zn (space group P6_3/mmc), bcc Mo (space group Im-3m), trigonal Te (space group P3_121) and O₂ molecules.", "Magnetism: no moments survive from a start with parallel spins.", "Band gap (PBEsol): 3.31 eV, indirect, from a point near k = (0, 0.35, 0) to Γ. At their nearest, the two edges' k-points lie 0.26 Å⁻¹ apart. The least direct gap is 3.32 eV, at Γ. Here k is in the reciprocal axes of the conventional cell."]}, "run_times": {"this_calculation": ["The learned potential PET-MAD, first guess at the structure, which DFT may not use (22 atoms): 12 s on 4 vCPUs (AMD EPYC).", "VASP, PBEsol single point, 2 runs (22 atoms): 89 s (20 k-points, spin-polarised, light settings) and 1.8 min (72 k-points) on 32 vCPUs.", "The learned potential PET-OMat, finite-difference Hessian to precondition DFT's relaxation (22 atoms): 13 s on 4 vCPUs (AMD EPYC).", "VASP, PBEsol relaxation (22 atoms, 20 k-points, 5 steps): 3.8 min on 32 vCPUs (AMD EPYC).", "VASP, PBEsol single point with band energies (22 atoms, 36 k-points, bands at 139 k-points): 7.0 min on 32 vCPUs (AMD EPYC).", "Together these used 7.5 vCPU-hours."]}}